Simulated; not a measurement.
{"material": "WC on GaAs(110)", "family": "semiconductors under one contact", "design": {"semiconductor": "GaAs", "face": "(110)", "contact": "WC"}, "name": "WC on GaAs(110)", "semiconductor": "GaAs", "semiconductor_face": "(110)", "contact": "WC", "contact_structure": "WC type", "contact_space_group": "P-6m2", "spin": "none, so any magnetic order is left out", "terminating_element": null, "segregated_element": null, "method": "Periodic cells of alternating semiconductor and contact, each with two interfaces and its own orientation of the contact, which takes the strain. The learned potential PET-MAD chose each cell's endings and arrangement. Our DFT code then relaxed all but the semiconductor's middle in r²SCAN (PAW, 480 eV). A barrier joins r²SCAN's Fermi level to the bulk's HSE06 band edges through the electrostatic potential in that middle, with spin–orbit coupling in the valence edge. It and the interface energy are means of the cell's two interfaces. The interface energy is against the bulk semiconductor and the strained contact, whose strain energy is the learned potential's, at the chemical potentials given, which are in the middle of any range that is left free, and against the pure element for any added atoms. That with no reservoir has each cell at the potentials that favour it least, of those that the two crystals allow. A relaxation has settled once its forces are under 0.12 eV/Å and the next step promises under 0.03 eV, or once they are under 0.35 eV/Å and two steps have gained under 0.03 eV.", "check_against_measurements": {"summary": "The calculated electron barriers were compared with 84 published values, for cleanly laid metals and a few silicides on 16 semiconductors, and their difference between two semiconductors under one contact was 0.42 eV off (root mean square), or 0.38 eV without two partly finished cases. Diamond, SiC, GaN and ZnO were then set aside, as their barriers had been 0.6 to 1.2 eV off in separate checks of changing the contact, and on the other eleven it was 0.30 eV off, against 0.58 eV for predicting none, with barriers that were 0.16 eV too low on average, and nearly 0.4 eV on ZnS, ZnTe and CdTe. The difference between two contacts on one III–V crystal was worse than predicting none, and so was that between two nitrides or other such compounds on Si or Ge. On Ge, counting a later comparison, six of the seven contacts that were calculated under 0.35 eV measure 0.49 to 0.60. The ordered alloys, InAs, GaSb, AlSb, AlP, BP, BAs, BeTe, CdSe, the polar faces of CdS, compound contacts on any of these but Si and Ge, hole barriers, interface energies and the effect of changing the face are unchecked.", "properties": {"electron barrier": {"bar": "missed, with an error in a change of 0.42 eV, against a bar of 0.40 and 1.50 for predicting no change, once two partly finished cases are counted", "least_change_taken_as_resolved": "0.45 eV"}}, "failed": {"a barrier's change between two contacts on one III–V crystal": "an error in a change of 0.22 eV, against a bar of 0.40 and 0.17 for predicting no change", "a barrier's change between two nitrides or other such compounds on Si or Ge": "an error in a change of 0.36 eV, against a bar of 0.40 and 0.26 for predicting no change"}}, "notes": ["arsenic's chemical potential is against its layers as r²SCAN relaxed them, which lie much further apart than in grey arsenic", "every interface is clean and at 0 K; the search lets the outer 3 to 4 Å of each crystal mix, which for a reactive metal can take up most or all of the contact, as that may be only 11 Å thick", "the search is short and can miss the lowest arrangement, and the barriers have no image lowering or band bending", "the k-mesh is shifted to leave out the zone's centre, so states at a band's very edge aren't sampled; a negative barrier means that the Fermi level lies in the band, and its size is rough", "VASP supplied the band edges' small steps from the k-mesh to the true extrema, and the spin–orbit shift"], "caution": "Some of these results are doubtful; see the notes after them.", "electron_barrier_eV": 0.56, "hole_barrier_eV": 0.66, "hse06_band_gap_eV": 1.23, "interface_energy_J_per_m2": 2.65, "interface_energy_with_no_reservoir_J_per_m2": 2.92, "values_are": "means over the cells", "cells_without_a_result": 0, "barrier_standard_error_eV": 0.11, "barrier_standard_error_is": "from the difference between a cell's two interfaces", "chemical_potentials_against_the_elements_eV": {"Ga": -0.45, "As": -0.45, "W": -0.23, "C": -0.23}, "cells": [{"contact_face": "(10-10)", "contact_strains_percent": [3.3, -0.0], "area_angstrom2": 68.2, "formula": "C40As44Ga42W48", "electron_barrier_eV": 0.44, "hole_barrier_eV": 0.79, "interface_energy_J_per_m2": 2.34, "rough_electron_barriers_at_the_semiconductors_upper_and_lower_faces_from_the_field_in_its_middle_eV": [0.55, 0.33], "k_mesh": [6, 2, 1], "largest_force_eV_per_angstrom": 0.1, "relaxation_settled": true, "thickest_mixed_layer_angstrom": 0.0, "contact_atoms": 88, "contact_atoms_over_3.6_angstrom_from_the_semiconductors": 59, "structure_from_the_learned_potential": {"lattice_angstrom": [[0.0, 5.671, 0.0], [-12.029, 0.0, 0.0], [3.503, 2.745, 42.679]], "species": ["W", "W", "W", "W", "W", "W", "W", "W", "C", "C", "C", "C", "C", "C", "C", "C", "W", "W", "W", "W", "W", "W", "W", "W", "As", "As", "As", "As", "As", "Ga", "Ga", "Ga", "Ga", "Ga", "Ga", "As", "As", "As", "As", "As", "As", "Ga", "Ga", "Ga", "Ga", "Ga", "Ga", "As", "As", "As", "Ga", "As", "Ga", "As", "Ga", "As", "Ga", "As", "Ga", "As", "Ga", "As", "Ga", "As", "Ga", "As", "Ga", "As", "Ga", "As", "Ga", "As", "Ga", "As", "Ga", "As", "Ga", "As", "Ga", "As", "Ga", "As", "Ga", "As", "Ga", "As", "Ga", "As", "Ga", "As", "Ga", "As", "As", "As", "Ga", "As", "Ga", "Ga", "Ga", "Ga", "As", "Ga", "As", "As", "As", "As", "Ga", "Ga", "Ga", "As", "W", "W", "W", "W", "W", "W", "W", "W", "C", "C", "C", "C", "C", "C", "C", "C", "W", "W", "W", "W", "W", "W", "W", "W", "C", "C", "C", "C", "C", "C", "C", "C", "W", "W", "W", "W", "W", "W", "W", "W", "C", "C", "C", "C", "C", "C", "C", "C", "W", "W", "W", "W", "W", "W", "W", "W", "C", "C", "C", "C", "C", "C", "C", "C"], "cartesian_positions_angstrom": [[-11.009, 3.429, -18.486], [-5.009, 3.429, -18.482], [-8.01, 3.418, -18.488], [-11.012, 0.597, -18.48], [-5.006, 0.598, -18.476], [-8.01, 0.588, -18.482], [-1.993, 3.441, -18.46], [-1.994, 0.606, -18.455], [-6.516, 4.832, -17.675], [-9.505, 4.832, -17.675], [-0.498, 2.025, -17.658], [-3.491, 2.024, -17.655], [-9.497, 1.997, -17.663], [-6.523, 1.997, -17.662], [-3.492, 4.861, -17.641], [-0.497, 4.862, -17.643], [-9.51, 3.422, -16.049], [-6.506, 3.422, -16.049], [-3.597, 3.438, -16.036], [-0.386, 3.439, -16.038], [-9.549, 0.544, -16.033], [-6.47, 0.546, -16.032], [-3.557, 0.634, -16.013], [-0.425, 0.635, -16.016], [-1.99, 2.081, -14.541], [-1.986, 4.889, -14.525], [-8.008, 1.925, -14.451], [-5.094, 2.007, -14.36], [-10.917, 2.006, -14.357], [-8.0, 4.842, -14.24], [-4.992, 4.864, -14.232], [-11.015, 4.861, -14.224], [-1.994, 2.992, -12.158], [-5.926, 2.726, -11.938], [-10.089, 2.724, -11.939], [-8.008, 4.076, -11.953], [-11.904, 4.316, -11.962], [-4.111, 4.319, -11.966], [-2.0, 1.492, -10.131], [-6.03, 1.344, -9.98], [-9.997, 1.344, -9.978], [-8.014, 5.597, -10.021], [-0.014, 5.729, -9.974], [-3.986, 5.727, -9.974], [-2.002, 2.821, -8.036], [-10.023, 2.842, -8.006], [-6.009, 2.842, -8.006], [-3.992, 4.249, -8.026], [-0.012, 4.249, -8.027], [-8.016, 4.233, -8.007], [0.0, 0.0, -6.015], [-2.005, 1.418, -6.015], [-8.019, 0.0, -6.015], [-10.024, 1.418, -6.015], [-4.01, 0.0, -6.015], [-6.015, 1.418, -6.015], [-10.024, 2.835, -4.01], [0.0, 4.253, -4.01], [-6.015, 2.835, -4.01], [-8.019, 4.253, -4.01], [-2.005, 2.835, -4.01], [-4.01, 4.253, -4.01], [-8.019, 0.0, -2.005], [-10.024, 1.418, -2.005], [-4.01, 0.0, -2.005], [-6.015, 1.418, -2.005], [0.0, 0.0, -2.005], [-2.005, 1.418, -2.005], [-6.015, 2.835, 0.0], [-8.019, 4.253, 0.0], [-2.005, 2.835, 0.0], [-4.01, 4.253, 0.0], [-10.024, 2.835, 0.0], [-12.029, 4.253, 0.0], [-4.01, 0.0, 2.005], [-6.015, 1.418, 2.005], [0.0, 0.0, 2.005], [-2.005, 1.418, 2.005], [-8.019, 0.0, 2.005], [-10.024, 1.418, 2.005], [-2.005, 2.835, 4.01], [-4.01, 4.253, 4.01], [-10.024, 2.835, 4.01], [-12.029, 4.253, 4.01], [-6.015, 2.835, 4.01], [-8.019, 4.253, 4.01], [0.0, 0.0, 6.015], [-2.005, 1.418, 6.015], [-8.019, 0.0, 6.015], [-10.024, 1.418, 6.015], [-4.01, 0.0, 6.015], [-6.015, 1.418, 6.015], [-8.043, 4.214, 7.964], [-3.992, 4.214, 7.963], [-6.018, 2.896, 7.95], [-12.033, 4.271, 8.107], [-10.048, 2.817, 8.048], [-1.988, 2.815, 8.049], [-7.993, 5.705, 9.844], [-4.043, 5.702, 9.845], [-6.016, 1.472, 9.898], [-12.033, 5.672, 10.166], [-9.97, 1.41, 10.091], [-2.066, 1.41, 10.094], [-7.268, 4.736, 12.025], [-4.778, 4.739, 12.029], [-6.014, 1.903, 12.32], [-9.295, 1.964, 12.402], [-2.743, 1.962, 12.409], [-12.03, 4.757, 12.468], [-7.544, 3.311, 14.135], [-4.489, 3.312, 14.136], [-7.537, 0.531, 14.144], [-4.493, 0.532, 14.145], [-10.568, 3.362, 14.229], [-1.462, 3.361, 14.23], [-10.571, 0.502, 14.232], [-1.458, 0.5, 14.232], [-6.015, 4.756, 14.929], [-9.054, 4.762, 14.954], [-2.973, 4.763, 14.954], [-12.028, 1.928, 15.008], [-6.015, 1.922, 14.994], [-9.033, 1.926, 15.013], [-2.995, 1.926, 15.012], [-12.028, 4.765, 15.129], [-6.012, 3.347, 16.631], [-6.012, 0.5, 16.631], [-9.019, 3.351, 16.655], [-3.005, 3.35, 16.654], [-9.02, 0.502, 16.658], [-3.004, 0.502, 16.657], [-12.026, 3.336, 16.701], [-12.026, 0.521, 16.703], [-10.515, 4.76, 17.522], [-7.514, 4.758, 17.478], [-4.51, 4.758, 17.476], [-1.507, 4.76, 17.521], [-10.513, 1.927, 17.516], [-7.514, 1.923, 17.483], [-4.51, 1.923, 17.481], [-1.51, 1.926, 17.514], [-1.502, 3.343, 19.19], [-10.517, 3.344, 19.192], [-7.513, 3.343, 19.167], [-4.509, 3.342, 19.165], [-1.503, 0.508, 19.189], [-10.517, 0.509, 19.192], [-7.513, 0.507, 19.167], [-4.509, 0.506, 19.165], [-12.024, 4.76, 20.025], [-9.014, 4.76, 20.014], [-6.011, 4.757, 19.998], [-3.008, 4.758, 20.008], [-12.024, 1.924, 20.024], [-9.013, 1.924, 20.014], [-6.011, 1.922, 19.998], [-3.009, 1.922, 20.008], [-3.005, 3.34, 21.683], [-12.024, 3.344, 21.698], [-9.015, 3.344, 21.692], [-6.01, 3.34, 21.677], [-3.005, 0.505, 21.684], [-12.024, 0.509, 21.698], [-9.015, 0.509, 21.692], [-6.01, 0.505, 21.678], [-1.502, 4.757, 22.517], [-10.52, 4.762, 22.526], [-7.512, 4.756, 22.511], [-4.509, 4.752, 22.506], [-1.502, 1.923, 22.517], [-10.52, 1.927, 22.53], [-7.512, 1.923, 22.512], [-4.509, 1.919, 22.504]]}, "structure_relaxed_in_r2scan": {"lattice_angstrom": [[0.0, 5.671, 0.0], [-12.029, 0.0, 0.0], [3.506, 2.708, 42.686]], "species": ["W", "W", "W", "W", "W", "W", "W", "W", "C", "C", "C", "C", "C", "C", "C", "C", "W", "W", "W", "W", "W", "W", "W", "W", "As", "As", "As", "As", "As", "Ga", "Ga", "Ga", "Ga", "Ga", "Ga", "As", "As", "As", "As", "As", "As", "Ga", "Ga", "Ga", "Ga", "Ga", "Ga", "As", "As", "As", "Ga", "As", "Ga", "As", "Ga", "As", "Ga", "As", "Ga", "As", "Ga", "As", "Ga", "As", "Ga", "As", "Ga", "As", "Ga", "As", "Ga", "As", "Ga", "As", "Ga", "As", "Ga", "As", "Ga", "As", "Ga", "As", "Ga", "As", "Ga", "As", "Ga", "As", "Ga", "As", "Ga", "As", "As", "As", "Ga", "As", "Ga", "Ga", "Ga", "Ga", "As", "Ga", "As", "As", "As", "As", "Ga", "Ga", "Ga", "As", "W", "W", "W", "W", "W", "W", "W", "W", "C", "C", "C", "C", "C", "C", "C", "C", "W", "W", "W", "W", "W", "W", "W", "W", "C", "C", "C", "C", "C", "C", "C", "C", "W", "W", "W", "W", "W", "W", "W", "W", "C", "C", "C", "C", "C", "C", "C", "C", "W", "W", "W", "W", "W", "W", "W", "W", "C", "C", "C", "C", "C", "C", "C", "C"], "cartesian_positions_angstrom": [[-11.013, 3.48, -18.572], [-5.019, 3.48, -18.571], [-8.017, 3.442, -18.546], [-11.022, 0.639, -18.555], [-5.009, 0.639, -18.554], [-8.017, 0.606, -18.532], [-2.001, 3.511, -18.526], [-2.001, 0.673, -18.536], [-6.513, 4.843, -17.728], [-9.52, 4.843, -17.728], [-0.495, 2.119, -17.698], [-3.506, 2.119, -17.698], [-9.506, 2.012, -17.698], [-6.527, 2.012, -17.698], [-3.508, 4.934, -17.694], [-0.493, 4.934, -17.694], [-9.633, 3.404, -16.1], [-6.399, 3.404, -16.101], [-3.73, 3.56, -16.073], [-0.273, 3.56, -16.072], [-9.614, 0.513, -16.078], [-6.418, 0.514, -16.078], [-3.465, 0.75, -16.081], [-0.537, 0.75, -16.081], [-2.002, 2.313, -14.575], [-2.003, 4.999, -14.47], [-8.016, 1.917, -14.557], [-5.075, 1.962, -14.285], [-10.958, 1.963, -14.285], [-8.018, 4.85, -14.312], [-5.003, 5.001, -14.145], [-11.033, 5.002, -14.145], [-2.003, 3.046, -12.147], [-5.949, 2.743, -11.928], [-10.085, 2.743, -11.927], [-8.017, 4.096, -11.981], [-11.911, 4.332, -11.941], [-4.124, 4.333, -11.941], [-2.003, 1.508, -10.131], [-6.039, 1.354, -9.963], [-9.997, 1.354, -9.962], [-8.018, 5.593, -10.036], [-0.018, 5.74, -9.975], [-3.988, 5.74, -9.975], [-2.004, 2.827, -8.041], [-10.024, 2.849, -8.007], [-6.013, 2.848, -8.008], [-3.994, 4.258, -8.022], [-0.014, 4.258, -8.021], [-8.019, 4.242, -8.004], [0.0, 0.0, -6.015], [-2.005, 1.418, -6.015], [-8.019, 0.0, -6.015], [-10.024, 1.418, -6.015], [-4.01, 0.0, -6.015], [-6.015, 1.418, -6.015], [-10.024, 2.835, -4.01], [0.0, 4.253, -4.01], [-6.015, 2.835, -4.01], [-8.019, 4.253, -4.01], [-2.005, 2.835, -4.01], [-4.01, 4.253, -4.01], [-8.019, 0.0, -2.005], [-10.024, 1.418, -2.005], [-4.01, 0.0, -2.005], [-6.015, 1.418, -2.005], [0.0, 0.0, -2.005], [-2.005, 1.418, -2.005], [-6.015, 2.835, 0.0], [-8.019, 4.253, 0.0], [-2.005, 2.835, 0.0], [-4.01, 4.253, 0.0], [-10.024, 2.835, 0.0], [-12.029, 4.253, 0.0], [-4.01, 0.0, 2.005], [-6.015, 1.418, 2.005], [0.0, 0.0, 2.005], [-2.005, 1.418, 2.005], [-8.019, 0.0, 2.005], [-10.024, 1.418, 2.005], [-2.005, 2.835, 4.01], [-4.01, 4.253, 4.01], [-10.024, 2.835, 4.01], [-12.029, 4.253, 4.01], [-6.015, 2.835, 4.01], [-8.019, 4.253, 4.01], [0.0, 0.0, 6.015], [-2.005, 1.418, 6.015], [-8.019, 0.0, 6.015], [-10.024, 1.418, 6.015], [-4.01, 0.0, 6.015], [-6.015, 1.418, 6.015], [-8.041, 4.217, 7.959], [-3.988, 4.217, 7.959], [-6.014, 2.902, 7.947], [-12.029, 4.274, 8.095], [-10.048, 2.814, 8.055], [-1.981, 2.814, 8.055], [-7.987, 5.72, 9.842], [-4.041, 5.72, 9.842], [-6.014, 1.493, 9.902], [-12.029, 5.678, 10.163], [-9.971, 1.421, 10.092], [-2.057, 1.421, 10.092], [-7.259, 4.718, 11.993], [-4.768, 4.718, 11.993], [-6.014, 1.968, 12.322], [-9.281, 1.964, 12.416], [-2.746, 1.964, 12.415], [-12.028, 4.783, 12.498], [-7.525, 3.308, 14.158], [-4.502, 3.308, 14.158], [-7.529, 0.546, 14.154], [-4.498, 0.545, 14.154], [-10.544, 3.36, 14.22], [-1.483, 3.36, 14.219], [-10.546, 0.517, 14.223], [-1.481, 0.517, 14.222], [-6.014, 4.772, 14.922], [-9.038, 4.771, 14.934], [-2.989, 4.77, 14.934], [-12.028, 1.938, 14.974], [-6.014, 1.926, 14.995], [-9.016, 1.935, 14.993], [-3.011, 1.934, 14.992], [-12.028, 4.769, 15.057], [-6.014, 3.352, 16.641], [-6.014, 0.507, 16.639], [-9.019, 3.352, 16.653], [-3.008, 3.351, 16.652], [-9.02, 0.513, 16.653], [-3.007, 0.512, 16.652], [-12.028, 3.351, 16.684], [-12.028, 0.517, 16.686], [-10.527, 4.77, 17.494], [-7.519, 4.767, 17.465], [-4.508, 4.766, 17.463], [-1.5, 4.769, 17.495], [-10.515, 1.933, 17.491], [-7.515, 1.931, 17.474], [-4.512, 1.93, 17.472], [-1.512, 1.932, 17.492], [-1.506, 3.35, 19.163], [-10.52, 3.353, 19.163], [-7.515, 3.349, 19.148], [-4.512, 3.347, 19.146], [-1.506, 0.514, 19.164], [-10.52, 0.517, 19.162], [-7.515, 0.514, 19.148], [-4.512, 0.512, 19.146], [-12.027, 4.771, 19.984], [-9.017, 4.771, 19.977], [-6.012, 4.764, 19.97], [-3.012, 4.764, 19.976], [-12.026, 1.936, 19.983], [-9.017, 1.935, 19.978], [-6.012, 1.929, 19.97], [-3.012, 1.93, 19.976], [-3.009, 3.344, 21.651], [-12.026, 3.355, 21.656], [-9.02, 3.356, 21.653], [-6.013, 3.344, 21.647], [-3.01, 0.508, 21.649], [-12.024, 0.52, 21.655], [-9.022, 0.52, 21.653], [-6.013, 0.508, 21.646], [-1.505, 4.762, 22.472], [-10.523, 4.79, 22.486], [-7.515, 4.762, 22.47], [-4.512, 4.75, 22.478], [-1.5, 1.937, 22.466], [-10.522, 1.942, 22.488], [-7.52, 1.937, 22.464], [-4.512, 1.916, 22.477]]}}, {"contact_face": "(10-12)", "contact_strains_percent": [3.3, -2.0], "area_angstrom2": 68.2, "formula": "C36As40Ga37W40", "electron_barrier_eV": 0.62, "hole_barrier_eV": 0.61, "interface_energy_J_per_m2": 2.73, "rough_electron_barriers_at_the_semiconductors_upper_and_lower_faces_from_the_field_in_its_middle_eV": [0.83, 0.4], "k_mesh": [6, 2, 1], "largest_force_eV_per_angstrom": 0.079, "relaxation_settled": true, "thickest_mixed_layer_angstrom": 0.0, "contact_atoms": 76, "contact_atoms_over_3.6_angstrom_from_the_semiconductors": 46, "structure_from_the_learned_potential": {"lattice_angstrom": [[0.0, 5.671, 0.0], [-12.029, 0.0, 0.0], [5.019, 1.598, 37.731]], "species": ["W", "W", "W", "W", "C", "C", "C", "C", "W", "W", "W", "W", "C", "C", "C", "C", "W", "W", "W", "W", "As", "As", "As", "As", "As", "As", "Ga", "Ga", "Ga", "Ga", "Ga", "Ga", "As", "As", "As", "Ga", "As", "Ga", "As", "Ga", "As", "Ga", "As", "Ga", "As", "Ga", "As", "Ga", "As", "Ga", "As", "Ga", "As", "Ga", "As", "Ga", "As", "Ga", "As", "Ga", "As", "Ga", "As", "Ga", "As", "Ga", "As", "Ga", "As", "Ga", "As", "Ga", "As", "Ga", "As", "Ga", "As", "As", "As", "As", "Ga", "Ga", "Ga", "Ga", "Ga", "Ga", "As", "As", "As", "As", "As", "Ga", "Ga", "As", "As", "Ga", "Ga", "W", "W", "W", "W", "C", "C", "C", "C", "W", "W", "W", "W", "C", "C", "C", "C", "W", "W", "W", "W", "C", "C", "C", "C", "W", "W", "W", "W", "C", "C", "C", "C", "W", "W", "W", "W", "C", "C", "C", "C", "W", "W", "W", "W", "C", "C", "C", "C", "W", "W", "W", "W", "C", "C", "C", "C"], "cartesian_positions_angstrom": [[-4.514, 0.725, -15.065], [-7.524, 0.725, -15.064], [-10.535, 0.744, -15.056], [-1.502, 0.744, -15.057], [-1.504, 2.883, -14.681], [-10.533, 2.882, -14.681], [-4.519, 2.847, -14.584], [-7.52, 2.846, -14.584], [-0.006, 4.283, -13.869], [-2.964, 4.26, -13.841], [-9.073, 4.257, -13.84], [-6.018, 4.253, -13.73], [-6.018, 0.701, -13.48], [-9.052, 0.702, -13.468], [-2.986, 0.705, -13.466], [-0.004, 0.76, -13.417], [-10.542, 2.115, -12.643], [-1.491, 2.116, -12.644], [-4.491, 1.916, -12.607], [-7.546, 1.914, -12.606], [-7.704, 4.224, -11.756], [-4.33, 4.225, -11.756], [0.001, 3.767, -11.409], [-6.01, 1.625, -10.266], [-10.012, 1.38, -10.157], [-2.008, 1.38, -10.156], [-7.967, 5.731, -9.903], [-4.054, 5.73, -9.899], [0.003, 5.614, -9.831], [-10.019, 2.786, -8.084], [-2.002, 2.785, -8.084], [-6.011, 2.868, -8.063], [-8.017, 4.246, -7.986], [-4.004, 4.244, -7.984], [0.004, 4.174, -7.909], [0.0, 0.0, -6.015], [-2.005, 1.418, -6.015], [-8.019, 0.0, -6.015], [-10.024, 1.418, -6.015], [-4.01, 0.0, -6.015], [-6.015, 1.418, -6.015], [-10.024, 2.835, -4.01], [0.0, 4.253, -4.01], [-6.015, 2.835, -4.01], [-8.019, 4.253, -4.01], [-2.005, 2.835, -4.01], [-4.01, 4.253, -4.01], [-8.019, 0.0, -2.005], [-10.024, 1.418, -2.005], [-4.01, 0.0, -2.005], [-6.015, 1.418, -2.005], [0.0, 0.0, -2.005], [-2.005, 1.418, -2.005], [-6.015, 2.835, 0.0], [-8.019, 4.253, 0.0], [-2.005, 2.835, 0.0], [-4.01, 4.253, 0.0], [-10.024, 2.835, 0.0], [-12.029, 4.253, 0.0], [-4.01, 0.0, 2.005], [-6.015, 1.418, 2.005], [0.0, 0.0, 2.005], [-2.005, 1.418, 2.005], [-8.019, 0.0, 2.005], [-10.024, 1.418, 2.005], [-2.005, 2.835, 4.01], [-4.01, 4.253, 4.01], [-10.024, 2.835, 4.01], [-12.029, 4.253, 4.01], [-6.015, 2.835, 4.01], [-8.019, 4.253, 4.01], [0.0, 0.0, 6.015], [-2.005, 1.418, 6.015], [-8.019, 0.0, 6.015], [-10.024, 1.418, 6.015], [-4.01, 0.0, 6.015], [-6.015, 1.418, 6.015], [-4.013, 4.164, 7.98], [-8.049, 4.261, 8.042], [-12.006, 4.261, 8.042], [-10.028, 2.807, 8.026], [-6.07, 2.82, 8.044], [-1.956, 2.819, 8.045], [-4.013, 5.896, 9.619], [-8.151, 5.764, 9.972], [-11.907, 5.762, 9.971], [-6.052, 1.424, 10.077], [-1.976, 1.425, 10.079], [-10.029, 1.648, 10.167], [-8.494, 4.692, 12.356], [-11.554, 4.692, 12.355], [-5.498, 2.076, 12.529], [-2.517, 2.08, 12.536], [-2.496, 4.561, 12.638], [-5.517, 4.56, 12.636], [-11.541, 2.264, 12.844], [-8.512, 2.261, 12.839], [-10.026, 0.385, 13.992], [-4.009, 0.44, 14.003], [-0.98, 0.417, 14.012], [-7.038, 0.417, 14.006], [-10.025, 2.5, 14.498], [-7.028, 2.501, 14.526], [-0.989, 2.5, 14.535], [-4.007, 2.503, 14.548], [-2.501, 3.86, 15.184], [-5.514, 3.86, 15.18], [-11.525, 3.881, 15.193], [-8.523, 3.881, 15.188], [-2.501, 0.334, 15.621], [-5.514, 0.335, 15.615], [-11.522, 0.34, 15.629], [-8.525, 0.341, 15.623], [-10.025, 1.733, 16.471], [-0.998, 1.731, 16.486], [-7.02, 1.732, 16.478], [-4.007, 1.729, 16.486], [-10.024, 3.858, 16.878], [-0.994, 3.86, 16.893], [-7.022, 3.861, 16.881], [-4.006, 3.861, 16.893], [-5.512, 5.25, 17.695], [-8.522, 5.253, 17.696], [-11.527, 5.251, 17.704], [-2.503, 5.249, 17.703], [-2.5, 1.709, 18.131], [-5.512, 1.712, 18.121], [-8.524, 1.713, 18.116], [-11.524, 1.71, 18.126], [-7.016, 3.11, 18.942], [-10.026, 3.107, 18.947], [-1.0, 3.106, 18.957], [-4.004, 3.107, 18.949], [-4.006, 5.231, 19.354], [-7.015, 5.234, 19.343], [-10.023, 5.23, 19.354], [-0.999, 5.228, 19.369], [-8.52, 0.964, 20.177], [-11.527, 0.954, 20.193], [-2.502, 0.953, 20.193], [-5.511, 0.964, 20.177], [-5.508, 3.095, 20.593], [-8.521, 3.094, 20.592], [-11.527, 3.09, 20.609], [-2.5, 3.09, 20.61], [-10.023, 4.484, 21.428], [-1.0, 4.475, 21.458], [-4.007, 4.484, 21.428], [-7.015, 4.491, 21.411], [-7.014, 0.954, 21.789], [-10.025, 0.935, 21.816], [-0.999, 0.914, 21.852], [-4.004, 0.935, 21.815]]}, "structure_relaxed_in_r2scan": {"lattice_angstrom": [[0.0, 5.671, 0.0], [-12.029, 0.0, 0.0], [5.024, 1.593, 37.688]], "species": ["W", "W", "W", "W", "C", "C", "C", "C", "W", "W", "W", "W", "C", "C", "C", "C", "W", "W", "W", "W", "As", "As", "As", "As", "As", "As", "Ga", "Ga", "Ga", "Ga", "Ga", "Ga", "As", "As", "As", "Ga", "As", "Ga", "As", "Ga", "As", "Ga", "As", "Ga", "As", "Ga", "As", "Ga", "As", "Ga", "As", "Ga", "As", "Ga", "As", "Ga", "As", "Ga", "As", "Ga", "As", "Ga", "As", "Ga", "As", "Ga", "As", "Ga", "As", "Ga", "As", "Ga", "As", "Ga", "As", "Ga", "As", "As", "As", "As", "Ga", "Ga", "Ga", "Ga", "Ga", "Ga", "As", "As", "As", "As", "As", "Ga", "Ga", "As", "As", "Ga", "Ga", "W", "W", "W", "W", "C", "C", "C", "C", "W", "W", "W", "W", "C", "C", "C", "C", "W", "W", "W", "W", "C", "C", "C", "C", "W", "W", "W", "W", "C", "C", "C", "C", "W", "W", "W", "W", "C", "C", "C", "C", "W", "W", "W", "W", "C", "C", "C", "C", "W", "W", "W", "W", "C", "C", "C", "C"], "cartesian_positions_angstrom": [[-4.52, 0.737, -15.091], [-7.528, 0.736, -15.089], [-10.533, 0.755, -15.086], [-1.517, 0.758, -15.085], [-1.502, 2.909, -14.676], [-10.55, 2.905, -14.665], [-4.518, 2.876, -14.584], [-7.529, 2.877, -14.58], [-0.017, 4.285, -13.902], [-2.984, 4.28, -13.842], [-9.063, 4.279, -13.834], [-6.021, 4.255, -13.74], [-6.022, 0.752, -13.521], [-9.07, 0.746, -13.501], [-2.977, 0.75, -13.503], [-0.013, 0.783, -13.455], [-10.593, 2.118, -12.678], [-1.45, 2.139, -12.679], [-4.486, 1.904, -12.66], [-7.558, 1.905, -12.657], [-7.708, 4.204, -11.731], [-4.32, 4.2, -11.729], [0.018, 3.746, -11.393], [-6.014, 1.572, -10.259], [-9.956, 1.419, -10.19], [-2.063, 1.418, -10.192], [-7.954, 5.712, -9.874], [-4.07, 5.714, -9.876], [0.004, 5.672, -9.892], [-10.024, 2.788, -8.087], [-2.001, 2.786, -8.089], [-6.013, 2.83, -8.07], [-8.015, 4.226, -7.965], [-4.01, 4.227, -7.967], [0.002, 4.214, -7.945], [0.0, 0.0, -6.015], [-2.005, 1.418, -6.015], [-8.019, 0.0, -6.015], [-10.024, 1.418, -6.015], [-4.01, 0.0, -6.015], [-6.015, 1.418, -6.015], [-10.024, 2.835, -4.01], [0.0, 4.253, -4.01], [-6.015, 2.835, -4.01], [-8.019, 4.253, -4.01], [-2.005, 2.835, -4.01], [-4.01, 4.253, -4.01], [-8.019, 0.0, -2.005], [-10.024, 1.418, -2.005], [-4.01, 0.0, -2.005], [-6.015, 1.418, -2.005], [0.0, 0.0, -2.005], [-2.005, 1.418, -2.005], [-6.015, 2.835, 0.0], [-8.019, 4.253, 0.0], [-2.005, 2.835, 0.0], [-4.01, 4.253, 0.0], [-10.024, 2.835, 0.0], [-12.029, 4.253, 0.0], [-4.01, 0.0, 2.005], [-6.015, 1.418, 2.005], [0.0, 0.0, 2.005], [-2.005, 1.418, 2.005], [-8.019, 0.0, 2.005], [-10.024, 1.418, 2.005], [-2.005, 2.835, 4.01], [-4.01, 4.253, 4.01], [-10.024, 2.835, 4.01], [-12.029, 4.253, 4.01], [-6.015, 2.835, 4.01], [-8.019, 4.253, 4.01], [0.0, 0.0, 6.015], [-2.005, 1.418, 6.015], [-8.019, 0.0, 6.015], [-10.024, 1.418, 6.015], [-4.01, 0.0, 6.015], [-6.015, 1.418, 6.015], [-4.01, 4.188, 8.008], [-8.042, 4.25, 8.026], [-12.006, 4.25, 8.025], [-10.024, 2.807, 8.041], [-6.053, 2.815, 8.062], [-1.966, 2.816, 8.061], [-4.007, 5.91, 9.695], [-8.125, 5.781, 9.937], [-11.925, 5.784, 9.934], [-6.054, 1.465, 10.114], [-1.964, 1.47, 10.114], [-10.024, 1.63, 10.176], [-8.478, 4.687, 12.292], [-11.583, 4.688, 12.288], [-5.476, 2.179, 12.687], [-2.539, 2.185, 12.695], [-2.523, 4.611, 12.489], [-5.488, 4.607, 12.502], [-11.564, 2.321, 12.901], [-8.485, 2.318, 12.898], [-10.029, 0.407, 13.983], [-4.005, 0.461, 13.993], [-0.987, 0.424, 14.007], [-7.03, 0.42, 13.998], [-10.026, 2.509, 14.445], [-7.03, 2.511, 14.5], [-0.986, 2.512, 14.507], [-4.006, 2.512, 14.548], [-2.5, 3.864, 15.181], [-5.516, 3.863, 15.176], [-11.53, 3.881, 15.208], [-8.518, 3.88, 15.202], [-2.5, 0.338, 15.586], [-5.514, 0.336, 15.58], [-11.526, 0.339, 15.582], [-8.522, 0.339, 15.576], [-10.026, 1.739, 16.444], [-0.998, 1.738, 16.461], [-7.018, 1.736, 16.45], [-4.005, 1.731, 16.467], [-10.025, 3.863, 16.85], [-0.993, 3.872, 16.856], [-7.024, 3.872, 16.845], [-4.005, 3.878, 16.849], [-5.512, 5.252, 17.667], [-8.525, 5.257, 17.673], [-11.526, 5.256, 17.683], [-2.5, 5.251, 17.677], [-2.5, 1.725, 18.101], [-5.512, 1.725, 18.089], [-8.524, 1.722, 18.078], [-11.525, 1.721, 18.09], [-7.018, 3.114, 18.902], [-10.027, 3.114, 18.911], [-0.999, 3.114, 18.921], [-4.005, 3.117, 18.911], [-4.004, 5.244, 19.322], [-7.018, 5.247, 19.306], [-10.026, 5.241, 19.32], [-1.0, 5.237, 19.329], [-8.522, 0.967, 20.132], [-11.53, 0.959, 20.15], [-2.501, 0.957, 20.149], [-5.509, 0.965, 20.132], [-5.509, 3.106, 20.548], [-8.522, 3.106, 20.545], [-11.53, 3.099, 20.567], [-2.502, 3.099, 20.571], [-10.021, 4.495, 21.383], [-1.001, 4.491, 21.41], [-4.01, 4.495, 21.386], [-7.015, 4.499, 21.361], [-7.016, 0.962, 21.747], [-10.029, 0.939, 21.778], [-1.0, 0.921, 21.815], [-4.0, 0.936, 21.783]]}}, {"contact_face": "(10-12)", "contact_strains_percent": [3.3, -2.0], "area_angstrom2": 68.2, "formula": "C36As43Ga41W40", "electron_barrier_eV": 0.63, "hole_barrier_eV": 0.59, "interface_energy_J_per_m2": 2.88, "rough_electron_barriers_at_the_semiconductors_upper_and_lower_faces_from_the_field_in_its_middle_eV": [0.85, 0.42], "k_mesh": [6, 2, 1], "largest_force_eV_per_angstrom": 0.095, "relaxation_settled": true, "thickest_mixed_layer_angstrom": 0.0, "contact_atoms": 76, "contact_atoms_over_3.6_angstrom_from_the_semiconductors": 44, "structure_from_the_learned_potential": {"lattice_angstrom": [[0.0, 5.671, 0.0], [-12.029, 0.0, 0.0], [-0.997, 2.621, 39.643]], "species": ["W", "W", "W", "W", "C", "C", "C", "C", "W", "W", "W", "W", "C", "C", "C", "C", "W", "W", "W", "W", "As", "As", "As", "Ga", "As", "As", "Ga", "Ga", "As", "Ga", "Ga", "Ga", "As", "As", "Ga", "As", "Ga", "As", "Ga", "As", "Ga", "As", "Ga", "As", "Ga", "As", "Ga", "As", "Ga", "As", "Ga", "As", "Ga", "As", "Ga", "As", "Ga", "As", "Ga", "As", "Ga", "As", "Ga", "As", "Ga", "As", "Ga", "As", "Ga", "As", "Ga", "As", "Ga", "As", "Ga", "As", "Ga", "As", "As", "As", "As", "Ga", "Ga", "Ga", "Ga", "Ga", "Ga", "As", "As", "As", "Ga", "Ga", "Ga", "As", "As", "As", "Ga", "As", "As", "As", "As", "Ga", "Ga", "Ga", "W", "W", "W", "W", "C", "C", "C", "C", "W", "W", "W", "W", "C", "C", "C", "C", "W", "W", "W", "W", "C", "C", "C", "C", "W", "W", "W", "W", "C", "C", "C", "C", "W", "W", "W", "W", "C", "C", "C", "C", "W", "W", "W", "W", "C", "C", "C", "C", "W", "W", "W", "W", "C", "C", "C", "C"], "cartesian_positions_angstrom": [[-11.028, 1.864, -14.938], [-5.004, 1.864, -14.944], [-2.002, 1.848, -14.95], [-8.015, 1.873, -14.925], [-2.004, 5.403, -14.52], [-11.028, 5.408, -14.494], [-5.008, 5.409, -14.498], [-8.017, 5.434, -14.427], [-0.537, 3.997, -13.712], [-3.465, 3.998, -13.714], [-9.546, 4.025, -13.628], [-6.482, 4.025, -13.632], [-9.525, 1.896, -13.365], [-6.507, 1.897, -13.366], [-0.539, 1.864, -13.341], [-3.468, 1.865, -13.344], [-4.984, 0.608, -12.502], [-11.041, 0.608, -12.499], [-2.0, 0.528, -12.445], [-8.012, 0.714, -12.372], [-8.013, 3.845, -11.633], [-4.884, 3.843, -11.613], [-11.146, 3.843, -11.612], [-2.006, 3.726, -11.41], [-6.195, 1.261, -10.22], [-9.827, 1.263, -10.218], [-0.127, 5.778, -10.112], [-3.869, 5.779, -10.108], [-1.997, 1.747, -9.91], [-8.013, 5.377, -9.719], [-10.08, 2.751, -8.119], [-5.95, 2.749, -8.121], [-12.003, 4.337, -8.078], [-4.028, 4.337, -8.077], [-2.001, 3.014, -7.844], [-8.013, 4.024, -7.819], [0.0, 0.0, -6.015], [-2.005, 1.418, -6.015], [-8.019, 0.0, -6.015], [-10.024, 1.418, -6.015], [-4.01, 0.0, -6.015], [-6.015, 1.418, -6.015], [-10.024, 2.835, -4.01], [0.0, 4.253, -4.01], [-6.015, 2.835, -4.01], [-8.019, 4.253, -4.01], [-2.005, 2.835, -4.01], [-4.01, 4.253, -4.01], [-8.019, 0.0, -2.005], [-10.024, 1.418, -2.005], [-4.01, 0.0, -2.005], [-6.015, 1.418, -2.005], [0.0, 0.0, -2.005], [-2.005, 1.418, -2.005], [-6.015, 2.835, 0.0], [-8.019, 4.253, 0.0], [-2.005, 2.835, 0.0], [-4.01, 4.253, 0.0], [-10.024, 2.835, 0.0], [-12.029, 4.253, 0.0], [-4.01, 0.0, 2.005], [-6.015, 1.418, 2.005], [0.0, 0.0, 2.005], [-2.005, 1.418, 2.005], [-8.019, 0.0, 2.005], [-10.024, 1.418, 2.005], [-2.005, 2.835, 4.01], [-4.01, 4.253, 4.01], [-10.024, 2.835, 4.01], [-12.029, 4.253, 4.01], [-6.015, 2.835, 4.01], [-8.019, 4.253, 4.01], [0.0, 0.0, 6.015], [-2.005, 1.418, 6.015], [-8.019, 0.0, 6.015], [-10.024, 1.418, 6.015], [-4.01, 0.0, 6.015], [-6.015, 1.418, 6.015], [-8.022, 4.246, 8.01], [-4.01, 4.246, 8.011], [-12.031, 4.257, 8.036], [-6.016, 2.839, 8.011], [-10.031, 2.829, 8.028], [-2.0, 2.829, 8.028], [-7.997, 5.663, 10.009], [-4.039, 5.662, 10.01], [-12.033, 5.641, 10.078], [-6.018, 1.432, 10.026], [-10.017, 1.371, 10.035], [-2.019, 1.371, 10.034], [-9.858, 2.922, 11.897], [-6.019, 3.018, 11.892], [-2.176, 2.925, 11.894], [-12.032, 4.144, 12.04], [-7.993, 4.442, 12.107], [-4.044, 4.442, 12.109], [-12.022, 4.923, 14.424], [-6.011, 2.142, 14.469], [-2.896, 2.137, 14.479], [-9.117, 2.137, 14.485], [-12.02, 2.344, 14.792], [-9.044, 4.596, 14.861], [-2.97, 4.594, 14.861], [-6.01, 4.585, 14.945], [-4.487, 0.773, 16.033], [-7.528, 0.772, 16.038], [-10.538, 0.703, 16.061], [-1.476, 0.704, 16.058], [-4.497, 4.342, 16.549], [-7.519, 4.341, 16.556], [-10.517, 4.322, 16.606], [-1.498, 4.322, 16.602], [-6.008, 2.948, 17.2], [-9.02, 2.949, 17.221], [-2.994, 2.949, 17.215], [-12.021, 2.972, 17.262], [-6.01, 0.814, 17.652], [-9.018, 0.814, 17.672], [-3.0, 0.813, 17.665], [-12.023, 0.819, 17.684], [-7.511, 5.095, 18.516], [-4.506, 5.095, 18.51], [-10.512, 5.094, 18.546], [-1.5, 5.094, 18.541], [-7.512, 2.963, 18.919], [-4.509, 2.962, 18.91], [-10.508, 2.96, 18.951], [-1.508, 2.959, 18.943], [-6.009, 1.573, 19.733], [-3.004, 1.573, 19.74], [-12.02, 1.573, 19.758], [-9.011, 1.574, 19.751], [-9.008, 5.114, 20.179], [-6.01, 5.113, 20.159], [-3.009, 5.111, 20.165], [-12.021, 5.111, 20.184], [-4.507, 3.716, 20.982], [-1.497, 3.715, 20.996], [-10.512, 3.716, 21.007], [-7.51, 3.718, 20.993], [-7.511, 1.594, 21.406], [-4.508, 1.59, 21.39], [-1.498, 1.588, 21.4], [-10.514, 1.592, 21.417], [-3.002, 5.863, 22.22], [-12.019, 5.866, 22.237], [-9.011, 5.871, 22.243], [-6.009, 5.867, 22.226], [-6.011, 3.732, 22.642], [-3.004, 3.726, 22.636], [-12.019, 3.729, 22.652], [-9.012, 3.733, 22.663], [-1.496, 2.335, 23.469], [-10.516, 2.342, 23.497], [-7.509, 2.343, 23.491], [-4.505, 2.336, 23.463], [-4.508, 5.882, 23.857], [-1.496, 5.881, 23.862], [-10.518, 5.899, 23.892], [-7.51, 5.9, 23.888]]}, "structure_relaxed_in_r2scan": {"lattice_angstrom": [[0.0, 5.671, 0.0], [-12.029, 0.0, 0.0], [-0.998, 2.682, 39.609]], "species": ["W", "W", "W", "W", "C", "C", "C", "C", "W", "W", "W", "W", "C", "C", "C", "C", "W", "W", "W", "W", "As", "As", "As", "Ga", "As", "As", "Ga", "Ga", "As", "Ga", "Ga", "Ga", "As", "As", "Ga", "As", "Ga", "As", "Ga", "As", "Ga", "As", "Ga", "As", "Ga", "As", "Ga", "As", "Ga", "As", "Ga", "As", "Ga", "As", "Ga", "As", "Ga", "As", "Ga", "As", "Ga", "As", "Ga", "As", "Ga", "As", "Ga", "As", "Ga", "As", "Ga", "As", "Ga", "As", "Ga", "As", "Ga", "As", "As", "As", "As", "Ga", "Ga", "Ga", "Ga", "Ga", "Ga", "As", "As", "As", "Ga", "Ga", "Ga", "As", "As", "As", "Ga", "As", "As", "As", "As", "Ga", "Ga", "Ga", "W", "W", "W", "W", "C", "C", "C", "C", "W", "W", "W", "W", "C", "C", "C", "C", "W", "W", "W", "W", "C", "C", "C", "C", "W", "W", "W", "W", "C", "C", "C", "C", "W", "W", "W", "W", "C", "C", "C", "C", "W", "W", "W", "W", "C", "C", "C", "C", "W", "W", "W", "W", "C", "C", "C", "C"], "cartesian_positions_angstrom": [[-11.031, 1.804, -14.939], [-5.003, 1.804, -14.947], [-2.004, 1.789, -14.942], [-8.015, 1.812, -14.93], [-2.004, 5.33, -14.49], [-11.033, 5.332, -14.463], [-5.001, 5.333, -14.469], [-8.015, 5.363, -14.417], [-0.538, 3.926, -13.703], [-3.471, 3.927, -13.708], [-9.54, 3.973, -13.629], [-6.492, 3.974, -13.632], [-9.53, 1.807, -13.397], [-6.5, 1.808, -13.4], [-0.541, 1.758, -13.384], [-3.467, 1.758, -13.389], [-4.948, 0.56, -12.518], [-11.084, 0.558, -12.513], [-2.004, 0.48, -12.48], [-8.015, 0.717, -12.422], [-8.015, 3.829, -11.587], [-4.904, 3.798, -11.586], [-11.126, 3.798, -11.584], [-2.018, 3.781, -11.315], [-6.181, 1.252, -10.201], [-9.852, 1.25, -10.199], [-0.24, 5.782, -10.162], [-3.767, 5.786, -10.16], [-2.004, 1.841, -9.889], [-8.016, 5.408, -9.697], [-10.094, 2.753, -8.12], [-5.943, 2.753, -8.119], [-12.012, 4.372, -8.087], [-4.025, 4.372, -8.086], [-2.004, 3.053, -7.81], [-8.018, 4.018, -7.813], [0.0, 0.0, -6.015], [-2.005, 1.418, -6.015], [-8.019, 0.0, -6.015], [-10.024, 1.418, -6.015], [-4.01, 0.0, -6.015], [-6.015, 1.418, -6.015], [-10.024, 2.835, -4.01], [0.0, 4.253, -4.01], [-6.015, 2.835, -4.01], [-8.019, 4.253, -4.01], [-2.005, 2.835, -4.01], [-4.01, 4.253, -4.01], [-8.019, 0.0, -2.005], [-10.024, 1.418, -2.005], [-4.01, 0.0, -2.005], [-6.015, 1.418, -2.005], [0.0, 0.0, -2.005], [-2.005, 1.418, -2.005], [-6.015, 2.835, 0.0], [-8.019, 4.253, 0.0], [-2.005, 2.835, 0.0], [-4.01, 4.253, 0.0], [-10.024, 2.835, 0.0], [-12.029, 4.253, 0.0], [-4.01, 0.0, 2.005], [-6.015, 1.418, 2.005], [0.0, 0.0, 2.005], [-2.005, 1.418, 2.005], [-8.019, 0.0, 2.005], [-10.024, 1.418, 2.005], [-2.005, 2.835, 4.01], [-4.01, 4.253, 4.01], [-10.024, 2.835, 4.01], [-12.029, 4.253, 4.01], [-6.015, 2.835, 4.01], [-8.019, 4.253, 4.01], [0.0, 0.0, 6.015], [-2.005, 1.418, 6.015], [-8.019, 0.0, 6.015], [-10.024, 1.418, 6.015], [-4.01, 0.0, 6.015], [-6.015, 1.418, 6.015], [-8.014, 4.257, 8.01], [-4.013, 4.257, 8.01], [-12.029, 4.262, 8.022], [-6.014, 2.846, 8.014], [-10.024, 2.843, 8.022], [-2.004, 2.843, 8.023], [-7.98, 5.673, 10.018], [-4.046, 5.673, 10.019], [-12.028, 5.665, 10.051], [-6.013, 1.464, 10.036], [-10.0, 1.384, 10.014], [-2.026, 1.384, 10.015], [-9.839, 2.951, 11.868], [-6.012, 3.057, 11.921], [-2.185, 2.95, 11.871], [-12.026, 4.167, 11.998], [-7.991, 4.493, 12.135], [-4.034, 4.492, 12.136], [-12.021, 4.923, 14.363], [-6.013, 2.151, 14.449], [-2.848, 2.107, 14.383], [-9.171, 2.107, 14.381], [-12.019, 2.388, 14.824], [-9.1, 4.499, 14.945], [-2.916, 4.499, 14.945], [-6.01, 4.533, 15.015], [-4.458, 0.744, 16.035], [-7.561, 0.744, 16.04], [-10.534, 0.671, 16.069], [-1.479, 0.672, 16.066], [-4.486, 4.323, 16.54], [-7.53, 4.322, 16.544], [-10.51, 4.307, 16.64], [-1.504, 4.307, 16.637], [-6.009, 2.944, 17.232], [-9.028, 2.949, 17.283], [-2.988, 2.949, 17.278], [-12.022, 2.976, 17.305], [-6.01, 0.82, 17.618], [-9.015, 0.811, 17.658], [-3.001, 0.81, 17.654], [-12.022, 0.818, 17.672], [-7.513, 5.088, 18.516], [-4.506, 5.088, 18.511], [-10.511, 5.094, 18.557], [-1.502, 5.095, 18.552], [-7.508, 2.956, 18.911], [-4.51, 2.956, 18.907], [-10.502, 2.947, 18.944], [-1.513, 2.947, 18.939], [-6.01, 1.571, 19.736], [-3.009, 1.572, 19.749], [-12.02, 1.574, 19.765], [-9.007, 1.573, 19.758], [-9.006, 5.105, 20.169], [-6.011, 5.108, 20.146], [-3.01, 5.102, 20.16], [-12.02, 5.098, 20.182], [-4.511, 3.714, 20.976], [-1.499, 3.711, 20.992], [-10.512, 3.709, 21.001], [-7.51, 3.712, 20.986], [-7.508, 1.59, 21.392], [-4.512, 1.586, 21.382], [-1.499, 1.584, 21.393], [-10.514, 1.587, 21.404], [-3.004, 5.866, 22.209], [-12.017, 5.866, 22.227], [-9.012, 5.87, 22.232], [-6.013, 5.868, 22.213], [-6.012, 3.729, 22.623], [-3.005, 3.728, 22.619], [-12.019, 3.726, 22.638], [-9.012, 3.73, 22.639], [-1.5, 2.33, 23.456], [-10.516, 2.336, 23.48], [-7.512, 2.337, 23.473], [-4.505, 2.332, 23.448], [-4.511, 5.891, 23.837], [-1.494, 5.89, 23.843], [-10.516, 5.905, 23.865], [-7.51, 5.906, 23.86]]}}], "notes_on_the_results": {"notes": ["in cell 2 the two interfaces together are rich in the semiconductor's anions, as the search could choose among a face's endings and add atoms; a real contact with fewer to draw on could have another barrier", "the search could add or remove atoms at the chemical potentials given, as if from a reservoir, and the interface energy includes what that gained; had the two crystals been their only source, with pure elements left over, the same cells would give 2.92 J/m², or less if those elements reacted in turn", "the calculated gap is 0.2 to 0.4 eV narrower than the measured one"]}, "run_times": ["structure search with the learned potential PET-MAD, 8 runs (108 to 224 atoms): 363 to 1,243 s each on 16 vCPUs (AMD EPYC, Intel Xeon).", "r²SCAN relaxation in our DFT code, 3 runs (153 to 174 atoms): 297 to 535 s each on 16 vCPUs (AMD EPYC).", "r²SCAN single point in our DFT code (174 atoms): 1,068 s on 16 vCPUs (AMD EPYC).", "r²SCAN single point in our DFT code, 2 runs (153 to 160 atoms): 226 to 276 s each on 16 vCPUs (AMD EPYC)."]}